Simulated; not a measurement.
{"formula": "K4MgNp3O12", "space_group": "Im-3m", "property": "magnetic ground state among collinear orders", "method": {"name": "r²SCAN", "program": "dft", "known_error": "On compounds of Ce, Yb and the actinides in our tests, it told rightly whether a magnet has a net moment or is an antiferromagnet in 29 of 41, and gave moments to 30 of 43 that have no magnetic order."}, "notes": ["The moments are spins alone, and a site's is that within a sphere whose radius is about 0.4 of its atom's shortest bond.", "A label such as O2 counts that element's sites, in the structure's order.", "The values with spin–orbit coupling rest on a further run, with no atom moved and the spins started along c. All the others leave it out. A small change in an actinide's spin doesn't show that the coupling matters little.", "A partly filled 5f shell has several states in r²SCAN, and a calculation can end in one that is up to 0.1 eV per atom above the lowest, with another gap and another ranking of the magnetic orders.", "The moments on neptunium are the spins alone, without the orbital moment, which opposes the spin and is usually as large or larger. The real moments on neptunium, and their order, may be quite different, or they may vanish.", "r²SCAN puts the filled 5f levels of neptunium too high and the empty ones too low, so the real gap may be much wider than r²SCAN's, as it was by 1.5 to 2 eV in our tests of three dioxides.", "With spin–orbit coupling a gap in r²SCAN is usually too narrow, so it needn't be nearer the real one than the gap without."], "caution": "Some of these results are doubtful; see the notes after them.", "structure": {"cell": {"a": 8.399}, "sites": [["K", "8c", 0.25, 0.25, 0.25], ["Mg", "2a", 0, 0, 0], ["Np", "6b", 0, 0.5, 0.5], ["O", "12d", 0.25, 0, 0.5], ["O", "12e", 0.2663, 0, 0]], "relaxed_in": "r²SCAN", "starting_structure": "a calculated one from the Alexandria database"}, "values": {"magnetic_order": "antiferromagnetic", "kind_of_order_is_decided_in_this_method": true, "net_moment_μB_per_formula_unit": 0.0, "site_moments_μB": {"Np": [0.98, -0.98], "O2": [0.05, -0.05]}, "with_spin_orbit": {"sizes_of_spin_moments_μB": {"Np": 0.91}}, "without_it_on_the_same_k_points": {"sizes_of_spin_moments_μB": {"Np": 0.98}}, "list_of_orders": [{"order": "the ground state's order (spins opposed in all of the Np–Np pairs at 4.20 Å)", "energy_meV_per_magnetic_atom": -15.9}, {"order": "spins opposed in 2/3 of the Np–Np pairs at 4.20 Å", "energy_meV_per_magnetic_atom": -11.0}, {"order": "spins opposed in 1/3 of the Np–Np pairs at 4.20 Å", "energy_meV_per_magnetic_atom": -5.5}, {"order": "parallel spins", "energy_meV_per_magnetic_atom": 0}]}, "ground_state": {"method": "r²SCAN", "program": "dft", "energy_above_hull_meV_per_atom": 12}, "notes_on_the_results": {"notes": ["By their coarse meshes of k-points, the list's energies can be several meV off.", "Spins are opposed in all of the Np–Np pairs at 4.20 Å and in none at 5.94 Å. The spins form alternating (111) layers, 2.4 Å apart. The pairs that O bridges at over 140° are Np–O–Np at 4.20 Å (180°), all opposed.", "This is the lowest state found from five collinear starts. The list's distances and energies, per Np, are from rougher runs with fewer k-points, on the structure relaxed from parallel spins. With the full k-points, and relaxed only where that promised a gain, this state lies 16.1 meV per Np below parallel spins. Relaxing this order promised next to no gain, so its structure is the one to which the parallel start relaxed. The list leaves out the state without moments, which lies at +647.", "The ground state's band edges weren't searched for again with spin–orbit coupling, so its gap with that may be too wide."]}}